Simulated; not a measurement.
{"formula": "BaMg2In3", "space_group": "P6_3/mmc", "property": "electric field gradients and quadrupole couplings", "method": {"name": "r²SCAN", "program": "dft", "known_error": "In our tests on 74 crystals, 83 quadrupole couplings of various elements lay typically 10% from the measured ones, and within 25% four times in five, though small ones can be far off."}, "notes": ["Spin–orbit coupling is left out, which can move the gradients at and beside In. In our tests it moved some heavy elements' by next to nothing, and Bi's in Bi₂Se₃ by over half."], "caution": "Some of these results are doubtful; see the notes after them.", "values": {"sites": null}, "structure": {"cell": {"a": 4.981, "c": 16.317}, "sites": [["Ba", "2b", 0, 0, 0.25], ["Mg", "4f", "1/3", "2/3", 0.0735], ["In", "2a", 0, 0, 0], ["In", "4f", "1/3", "2/3", 0.6196]], "relaxed_in": "r²SCAN", "starting_structure": "a calculated one from the Alexandria database"}, "ground_state": {"method": "r²SCAN", "program": "dft", "energy_above_hull_meV_per_atom": 120, "magnetic_order": "none"}, "notes_on_the_results": {"notes": ["The gradients are for atoms at rest. Vzz is the tensor's principal value of largest size, in 10²¹ V/m², and η its asymmetry. C_Q is the size of eQVzz/h, for ¹¹⁵In, which has spin 9/2 and Q = +772 mb (Stone, IAEA, INDC(NDS)-0833, 2021). A site's number counts its element's sites in the structure's order. None is given as a value, since a gradient at In didn't settle.", "At In1, Vzz = +1.49 along c and η = 0, so ¹¹⁵In has C_Q = 27.8 MHz and its highest NQR line at 4.63 MHz.", "The gradient at In2 didn't settle, since its Vzz of about +2.90 changes by 0.96 on a coarser mesh of k-points.", "By Löwdin's projections, In1's p orbital along the axis of Vzz holds 0.75 electrons, and the two across it 0.86 each on average. These counts move charge from anions to cations, so they compare only between sites with like neighbours, and to about 0.03 electron. In our tests an imbalance of under 0.2 electron followed the gradient poorly.", "Vzz at other sites: Ba −0.05, Mg +0.19. Vzz at Ba is unsure, since it changes much with the k-points.", "At another element's site that isn't called unsure, a coarser mesh of k-points may change the gradient by up to a quarter, or by 0.04 × 10²¹ V/m² where it is small."]}, "run_times": {"this_property": ["r²SCAN single point with electric field gradients (12 atoms, 676 k-points): 16 s on 16 vCPUs (Intel Xeon).", "r²SCAN single point with electric field gradients (12 atoms, 300 k-points): 23 s on 4 vCPUs (Intel Xeon).", "r²SCAN single point (12 atoms, 300 k-points): 34 s on 4 vCPUs (Intel Xeon).", "Together these used 8.1 vCPU-minutes."]}}